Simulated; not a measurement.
{"formula": "Ca3MnBr8", "space_group": "R-3m", "property": "magnetic ordering temperature, exchange couplings and magnons", "method": {"name": "r²SCAN+U+rVV10 (U = 1.7 eV on Mn) fit to collinear orders' energies, with a classical Monte Carlo", "program": "The DFT code and UppASD 6.0.2", "known_error": "On oxides and fluorides with a U it was mostly too low, and came within a quarter of the measured ordering temperature for 7 of 9 in our first test but only 1 of 11 in a second, where it gave 0.1 to 2 times the measured one, and it was far too high for a ferromagnetic iodide."}, "notes": ["The couplings are from the energies of collinear orders, with the relaxed crystal held. 6 runs were made, in cells of up to 24 atoms. The k-meshes have 15 to 18 points.", "The Curie–Weiss temperature is much rougher than an ordering temperature, and can have the wrong sign where couplings compete.", "A coupling's neighbours are the number of such pairs that an atom of its first site has, on average.", "With the same couplings, quantum spins S would have mean-field and Curie–Weiss temperatures (S + 1)/S times as large as these classical ones.", "With a U the couplings and magnons may still be too strong. Classical spins order too low, which can hide that in the temperature.", "The remaining notes are on the crystal's structure and ground state.", "In our tests on five chlorides and bromides, the gap in r²SCAN with a U was up to 1.5 eV too narrow.", "r²SCAN+U+rVV10 can choose the wrong magnetic order, or give one to a crystal that really has none."], "caution": "Some of these results are doubtful; see the notes after them.", "values": {"neel_temperature_K": null, "mean_field_temperature_K": 1.5, "curie_weiss_temperature_K": -4.6, "model_keeps_the_order": true, "magnon_bandwidth_meV": 0.31, "mean_spins_with_what_they_induce_μB": {"Mn": 5.0}, "chief_couplings": [{"pair": "Mn–Mn", "distance_Å": 7.88, "neighbours": 6, "spins": "67% opposed", "J_meV": -0.1}, {"pair": "Mn–Mn", "distance_Å": 8.27, "neighbours": 6, "spins": "67% opposed", "J_meV": -0.1}]}, "structure": {"cell": {"a": 8.267, "c": 18.8}, "sites": [["Ca", "9d", 0.5, 0, 0.5], ["Mn", "3b", 0, 0, 0.5], ["Br", "6c", 0, 0, 0.2505], ["Br", "18h", 0.1577, 0.8423, 0.5818]], "relaxed_in": "r²SCAN+U+rVV10 (U = 1.7 eV on Mn)", "starting_structure": "a calculated one from the Alexandria database"}, "ground_state": {"method": "r²SCAN+U+rVV10", "program": "dft", "energy_above_hull_meV_per_atom": 11, "magnetic_order": "antiferromagnetic"}, "notes_on_the_results": {"notes": ["They are fitted to E = −Σ J e·e over pairs of unit vectors, so a positive J favours parallel spins. There are 2 couplings, out to 8.3 Å, which take in those of longer bonds. The fit misses the energies by 0.00 meV per spin, where those energies span 0.79 meV per spin.", "All of one atom's couplings add up to: Mn +0.39 meV. In such a sum each counts as positive where it favours this order. In the model, parallel spins lie 0.79 meV per spin above this order, with the structure held.", "This order isn't quite stable in the model, but cooling it in UppASD finds nothing that is lower by a thousandth of its energy.", "In a classical Monte Carlo (UppASD) it orders at 0.52 K, against 1.5 K in mean field. In two directions or three the order has next to no stiffness against a slow twist, since its couplings are weak there, or cancel. The Monte Carlo's figure then rests on what little holds the order together, and on the shape of the sample that was simulated, so it isn't given as a value. Whether and where the real crystal orders would also depend on quantum fluctuations and on the anisotropy, which is left out.", "The magnons are from linear spin-wave theory without anisotropy, and long waves travel at 0.27 km/s in the fastest direction. The long waves' speed in the slowest direction couldn't be settled. But the long waves depend too much on distant couplings for that to be given as a value.", "The remaining notes are on the crystal's structure and ground state.", "The crystal's relaxation began in space group C2/m with 12 atoms in the primitive cell, and ended within 0.03 Å of the higher symmetry of space group R-3m.", "The spins lie 7.9 Å or more apart and hardly couple, so they would be paramagnetic at all but the lowest temperatures."]}, "run_times": {"this_property": ["r²SCAN+U+rVV10 single point, 6 runs (24 atoms, spin-polarised): from 7 s to 21 s (both of those: 18 k-points) on 16 vCPUs, summing to 84 s.", "UppASD, classical Heisenberg Monte Carlo temperature scan with the model's ground state and spin waves (2 spins and 12 couplings per cell, supercells of some thousands of spins): 44 s on 16 vCPUs (AMD EPYC).", "Together these used 34 vCPU-minutes."]}}